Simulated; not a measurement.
{"film": "amorphous In–Si oxide (In:Si = 14:1)", "defect": "an oxygen vacancy", "method": "Plane-wave PAW DFT in our DFT code, at the one k-point (¼, ¼, ¼) and at the film's own fixed lattice. r²SCAN found the structures, with the middle of a smooth cutoff at 330 eV in the searches and then at 540 eV. HSE06, DD-PBE0 and HISS are single points at those structures, at 510 eV. DD-PBE0 has 1/ε∞ = 0.252 of exact exchange, by the film's calculated ε∞, and HISS is a double range-separated hybrid. An even number of electrons was relaxed without spin, and then tested for a lower magnetic state in r²SCAN, but in the hybrids only at saddles with a narrow gap. \"HSE06, relaxed\" is no single point, but has each structure converged again in HSE06. At each charge DFT relaxed starting structures about the site, and for a full shell that stayed there a learned potential proposed more. The lowest form at the site was taken, which needn't be the lowest in the cell. Where hops were searched, it then settled, step by step, into any lower minimum that it reaches with its electrons kept, either over less than 0.2 eV or, if that minimum is no hop away, by a way no higher than its lowest hop. Values are for the settled form unless they say otherwise. A vacancy lies at that O site of the perfect film which is left over when all O are matched to those by the least movement, so it can move while trapped electrons stay on some of the same metals. An ionised one often settles at another site, and its main level then includes that move. Annealing, which wasn't done, would let an ionised one find lower sites and the glass close up further about it, and so raise its levels. Where no other start held two electrons, some moved metals or an O by 1 to 3 Å to make room for them, and how fast such a form arises is unknown. A formation energy has the Fermi level at the conduction edge, counts O from ½O₂ and H from ½H₂ at rest, and has Kumagai and Oba's correction for a charge's images. A level (q/q′) is the Fermi level at which those charges tie. Levels are counted from the same method's conduction edge in the perfect cell, with its atoms at rest, so a negative one is in the gap and a positive one in the band. A hop moves an O or H by over 1.5 Å to another site, or changes what an H is bonded to. It keeps any trapped electrons at every minimum and saddle on its way, and in r²SCAN has a barrier back of at least 0.15 eV. Its barrier is r²SCAN's highest saddle over the start, with no zero-point energy or correction for images. Where it has several, those within 0.1 eV of that one were tested too, and some lower ones, as where its prefactor is large. Its rate adds the waiting time over any of them that lengthens the wait by a quarter or more in some method. An untested one may still be the slowest. A rate is along that one way, and counts no time in any minimum but the start. A hop's end may fall further. A single hop may be undone, so these aren't the activation energies of diffusion. Rates are from harmonic transition-state theory with quantum modes and no thermal expansion, times Skodje and Truhlar's tunnelling factor for a parabolic barrier. A prefactor is one saddle's rate divided by exp(−barrier/kT), so it includes the zero-point energy, which the barrier leaves out. Every method's rate has r²SCAN's prefactor, in which any other mode within 15 cm⁻¹ of zero counts as 15. A site that has no such form, as one that traps nothing, has no value. A hop is a site's lowest of its sort in r²SCAN, even where the defect would sooner ionise. A site has no value where none of that sort was converged, and may have none where its search suggests a lower one, so those that have one needn't be typical. Nor has it one in a method in which the hop is shallow, with a filled level at its start or a counted saddle over the conduction edge or within 0.3 eV of it. Two sites of a cell that give the same values, as where they lead to one form, count once. Each quantity is over the sites that have it in all the methods shown, and a method that lacks over a fifth of its sites isn't shown. Sites are grouped by the metals about the vacant site, the hydroxyl's O or the hydride, and for a level about the O that was taken out.", "film's_making": "The film is modelled by 6 cubic and periodic cells of 152 atoms, with no surface and no hydrogen of their own. They're fully oxidised (In at +3, Si at +4), so no cation dopes them, and they have no carriers. A learned potential cooled each from a melt, at 30 K/ps from 1,900 to 700 K, at no pressure. Its cations began mixed at random, and cells so small can't show whether they would separate. 1 more of this film's cells was dropped for beginning to crystallise. r²SCAN relaxed the cells to zero pressure, though a cube keeps a shear stress, mostly of 1 to 2 GPa, and aged them: it put a vacancy (neutral, and +2) or a proton at each O, or a hydride beside each metal atom, relaxed, undid that and relaxed again, and kept forms that were over 0.04 eV lower with no O–O or metal–metal bond. A wider search can still find lower ones. A sputtered or ALD film isn't made so, and its structure may differ.", "known_errors": {"levels": "A random sample of defects was repeated, across some tens of amorphous oxides of In or Sn with various other cations. At the same structures, 34 r²SCAN levels differed in VASP by 0.03 eV, and 70 formation energies by 0.05 (root mean squares; 2 and 4% of the gap). From each method's conduction edge, 136 levels lay on average 0.53 eV higher in r²SCAN than in the RPA with G₀W₀'s edge, and 0.38 higher in HSE06 (20 and 14% of G₀W₀'s gap). DD-PBE0's and HISS's differed from the RPA's by 2 and 4% of it (root mean squares), though their gaps are 19 and 23% wider. None of those was a one-electron level, or that of a hydroxyl's own search. The following tests are of the same methods in amorphous In–Ga–Zn oxides, and not in this film. At 34 sites r²SCAN's search was repeated with twice the effort and another seed. Of their 60 forms, 49 kept their energy within 0.05 eV. Seven came out lower, by up to 0.4 eV (about 30% of r²SCAN's gap), and four higher, by up to 0.75. Forms in five compositions were relaxed again in cells eight times as large, in r²SCAN at the lower cutoff and with no new search. Some bare vacancies then gave their electrons to the band, and fell by 0.4 to 1.5 eV (30% of r²SCAN's gap or more), so the small cell can hold forms that a film wouldn't. They were all three neutral ones whose filled level lay within 0.3 eV of the conduction edge, three of 13 from there to 0.7, and seven of nine at +1 within 0.6, but none of 13 deeper forms. With electrons kept at the defect, 39 levels moved by 0.05 eV (root mean square; 4% of that gap), and 81 formation energies by 0.06, but 20 others, in which more than five atoms move over 0.5 Å, by 0.18 (15%). Where the ionised vacancy barely stays at its site, how far it settles depends on the search. ", "hops": "A random sample of defects was repeated, across some tens of amorphous oxides of In or Sn with various other cations. At the same structures, 55 r²SCAN barriers differed in VASP by 0.04 eV (root mean square; 5% of their mean). Against the RPA at the same structures, 227 barriers differed by 14% of their mean in r²SCAN, 8% in HSE06, 7% in DD-PBE0 and 18% in HISS (root mean squares). On average r²SCAN's were 7% lower, and HISS's 7% higher. The following tests are of the same methods in amorphous In–Ga–Zn oxides, and not in this film. At 34 sites r²SCAN's search was repeated with twice the effort and another seed. Of their 50 lowest barriers, 37 stayed within 0.05 eV. The rest moved by a median of 24%, and three several-fold, mostly as the defect began in another form. At the full cutoff and with opposite finite differences, 12 hops' r²SCAN prefactors moved by 0.08 of a decade (root mean square; 20%), but the harmonic approximation itself wasn't tested. Converged again in cells eight times as large, in r²SCAN at the lower cutoff, 61 barriers moved by 0.10 eV (root mean square; 12% of their mean), and most where the defect rearranges the film widely. Nine more had saddles whose filled level lay over r²SCAN's conduction edge or within 0.3 eV of it, and at least four of those ionised. Even with their electrons kept at the defect, the nine fell by 25% on average (17% in HSE06 at those structures), and two by over 75%. "}, "lab_check": {"levels": "Nothing that this method gives for defects in this film has been checked against measurements. Against six measured amorphous oxides with Sn or Mg, HSE06's gaps were on average 31% too narrow, and HISS's and DD-PBE0's 12 and 15% off (root mean squares). What follows is of the same method in oxides of In, Ga and Zn alone. We found no measured thermodynamic level or formation energy of this defect in an amorphous film, so those and their trends with composition are unchecked. In crystalline ZnO, each method makes the vacancy deep, with no stable +1 charge, as is observed. Its filled level's depth there was 32% (1.0 eV) less than its absorption peak's energy in HSE06, which misses our bar of 0.8 eV, and 9 to 11% less in DD-PBE0 and HISS. With no bar set, 53 neutral vacancies' filled levels in amorphous InGaZnO₄ were compared with the mean optical depths of states in two sorts of transistor, which were put down to vacancies only by comparison with DFT. On average HSE06's were 17 and 31% too shallow, DD-PBE0's 36 and 13% too deep, and HISS's within 15%. HSE06's gap of amorphous InGaZnO₄ is 21% under measured ones, and DD-PBE0's and HISS's are 8 to 9% over.", "hops": "Nothing that this method gives for defects in this film has been checked against measurements. Against six measured amorphous oxides with Sn or Mg, HSE06's gaps were on average 31% too narrow, and HISS's and DD-PBE0's 12 and 15% off (root mean squares). What follows is of the same method in oxides of In, Ga and Zn alone. We found no measured barrier or rate that is known to be this defect's, so these values are unchecked. Models of films' anneals and transistors' drift that were built on like calculations have missed their tests against measurements."}, "density_g/cm³": 6.66, "sites": "24 in 6 cells, each chosen at random, apart from its cell's others", "of_which_are_in_a_lower_form_of_their_cell,_to_which_the_defect_led,_and_needn't_be_typical": 6, "mean_gap_eV": {"r²SCAN": 1.13, "HSE06": 2.1, "DD-PBE0": 2.81, "HISS": 3.05, "HSE06, relaxed": 2.17}, "sites_that_trap_no_further_electrons_in_r²SCAN,_which_alone_searched_them": 5, "other_sites_by_their_stable_charge_at_the_conduction_edge,_before_any_hop": {"r²SCAN": {"+2": 18, "0": 1}, "HSE06": {"+2": 18, "0": 1}, "DD-PBE0": {"+2": 17, "0": 2}, "HISS": {"+2": 15, "0": 4}, "HSE06, relaxed": {"+2": 18, "0": 1}}, "sites_whose_lowest_way_out_found_in_r²SCAN_is_to_ionise,_by_charge": {"0": 19}, "the level (+2/0) from the conduction edge, in eV": {"sites": 19, "mean": {"r²SCAN": 0.85, "HSE06": 0.72, "DD-PBE0": 0.41, "HISS": 0.43, "HSE06, relaxed": 0.68}, "standard_deviation": {"r²SCAN": 0.46, "HSE06": 0.48, "DD-PBE0": 0.48, "HISS": 0.51, "HSE06, relaxed": 0.48}, "least": {"r²SCAN": -0.14, "HSE06": -0.28, "DD-PBE0": -0.59, "HISS": -0.6, "HSE06, relaxed": -0.31}, "most": {"r²SCAN": 1.87, "HSE06": 1.82, "DD-PBE0": 1.52, "HISS": 1.64, "HSE06, relaxed": 1.81}, "HSE06's_mean_by_the_metals": {"In2Si": "1.38 at 3 sites", "In3": "0.43 at 5 sites", "In4": "0.66 at 11 sites"}, "note": "It leaves out the 5 at which r²SCAN traps nothing, and so is probably too deep for the film as a whole. At 7 of those 19 sites it rests on a form that is shallow in r²SCAN, with a filled level over the conduction edge or within 0.3 eV of it, and half or more of such forms ionised in a larger cell of an In–Ga–Zn oxide."}, "the level (+2/0) from the conduction edge once each charge has made the most downhill of its lowest few hops, if any, in eV": {"sites": 18, "mean": {"r²SCAN": 0.87, "HSE06": 0.73, "DD-PBE0": 0.43, "HISS": 0.46, "HSE06, relaxed": 0.69}, "standard_deviation": {"r²SCAN": 0.29, "HSE06": 0.3, "DD-PBE0": 0.3, "HISS": 0.33, "HSE06, relaxed": 0.29}, "least": {"r²SCAN": 0.39, "HSE06": 0.23, "DD-PBE0": -0.08, "HISS": -0.1, "HSE06, relaxed": 0.18}, "most": {"r²SCAN": 1.44, "HSE06": 1.3, "DD-PBE0": 1.0, "HISS": 1.04, "HSE06, relaxed": 1.26}, "HSE06's_mean_by_the_metals": {"In2Si": "0.73 at 3 sites", "In3": "0.77 at 4 sites", "In4": "0.72 at 11 sites"}, "note": "It leaves out the 5 at which r²SCAN traps nothing, and so is probably too deep for the film as a whole. At 7 of those 18 sites it rests on a form that is shallow in r²SCAN, with a filled level over the conduction edge or within 0.3 eV of it, and half or more of such forms ionised in a larger cell of an In–Ga–Zn oxide."}, "the formation energy at charge +2, in eV": {"sites": 23, "mean": {"r²SCAN": 1.9, "HSE06": 1.97, "DD-PBE0": 2.6, "HISS": 3.05, "HSE06, relaxed": 2.03}, "standard_deviation": {"r²SCAN": 0.7, "HSE06": 0.7, "DD-PBE0": 0.7, "HISS": 0.75, "HSE06, relaxed": 0.71}, "least": {"r²SCAN": 0.53, "HSE06": 0.65, "DD-PBE0": 1.28, "HISS": 1.65, "HSE06, relaxed": 0.69}, "most": {"r²SCAN": 3.24, "HSE06": 3.27, "DD-PBE0": 3.9, "HISS": 4.27, "HSE06, relaxed": 3.34}, "HSE06's_mean_by_the_metals": {"In3": "2.49 at 3 sites", "In4": "1.85 at 19 sites"}}, "the formation energy at charge 0, in eV": {"sites": 19, "mean": {"r²SCAN": 3.57, "HSE06": 3.37, "DD-PBE0": 3.41, "HISS": 3.89, "HSE06, relaxed": 3.36}, "standard_deviation": {"r²SCAN": 0.67, "HSE06": 0.65, "DD-PBE0": 0.65, "HISS": 0.67, "HSE06, relaxed": 0.66}, "least": {"r²SCAN": 2.62, "HSE06": 2.61, "DD-PBE0": 2.63, "HISS": 3.07, "HSE06, relaxed": 2.6}, "most": {"r²SCAN": 4.99, "HSE06": 4.78, "DD-PBE0": 4.8, "HISS": 5.3, "HSE06, relaxed": 4.77}, "HSE06's_mean_by_the_metals": {"In2Si": "4.67 at 3 sites", "In3": "2.86 at 5 sites", "In4": "3.26 at 11 sites"}, "note": "At 7 of those 19 sites it rests on a form that is shallow in r²SCAN, with a filled level over the conduction edge or within 0.3 eV of it, and half or more of such forms ionised in a larger cell of an In–Ga–Zn oxide."}, "the trapped electrons' Kohn–Sham level, where it's the highest filled one, at charge 0, from the conduction edge, in eV": {"sites": 19, "mean": {"r²SCAN": -0.36, "HSE06": -0.82, "DD-PBE0": -1.46, "HISS": -1.27, "HSE06, relaxed": -0.98}, "standard_deviation": {"r²SCAN": 0.33, "HSE06": 0.45, "DD-PBE0": 0.48, "HISS": 0.59, "HSE06, relaxed": 0.33}, "least": {"r²SCAN": -0.88, "HSE06": -1.51, "DD-PBE0": -2.19, "HISS": -2.15, "HSE06, relaxed": -1.53}, "most": {"r²SCAN": 0.29, "HSE06": 0.1, "DD-PBE0": -0.46, "HISS": -0.01, "HSE06, relaxed": -0.3}, "HSE06's_mean_by_the_metals": {"In2Si": "-1.15 at 3 sites", "In3": "-1.06 at 5 sites", "In4": "-0.62 at 11 sites"}, "note": "It leaves out any site whose level is buried in the valence band in one of these methods, and so may be too shallow. At 7 of those 19 sites it rests on a form that is shallow in r²SCAN, with a filled level over the conduction edge or within 0.3 eV of it, and half or more of such forms ionised in a larger cell of an In–Ga–Zn oxide."}, "the level (+2/0) from the conduction edge with both charges at the chosen site, before any settling elsewhere, in eV": {"sites": 16, "mean": {"r²SCAN": 0.54, "HSE06": 0.4, "DD-PBE0": 0.1, "HISS": 0.11, "HSE06, relaxed": 0.37}, "standard_deviation": {"HSE06": 0.31, "DD-PBE0": 0.31, "HSE06, relaxed": 0.31}, "least": {"r²SCAN": -0.14, "HSE06": -0.28, "DD-PBE0": -0.59, "HISS": -0.6, "HSE06, relaxed": -0.31}, "most": {"r²SCAN": 1.29, "HSE06": 1.13, "DD-PBE0": 0.82, "HISS": 0.82, "HSE06, relaxed": 1.1}, "HSE06's_mean_by_the_metals": {"In3": "0.21 at 4 sites", "In4": "0.36 at 10 sites"}, "note": "It leaves out the 5 at which r²SCAN traps nothing, and so is probably too deep for the film as a whole. At 7 of those 16 sites it rests on a form that is shallow in r²SCAN, with a filled level over the conduction edge or within 0.3 eV of it, and half or more of such forms ionised in a larger cell of an In–Ga–Zn oxide."}, "the barrier of the lowest hop found at charge +2 (the vacancy moves), in eV": {"sites": 20, "mean": {"r²SCAN": 0.52, "HSE06": 0.49, "DD-PBE0": 0.49, "HISS": 0.47, "HSE06, relaxed": 0.49}, "standard_deviation": {"r²SCAN": 0.37, "HSE06": 0.42, "DD-PBE0": 0.42, "HISS": 0.51, "HSE06, relaxed": 0.42}, "least": {"r²SCAN": 0.22, "HSE06": 0.0, "DD-PBE0": 0.0, "HSE06, relaxed": 0.0}, "most": {"r²SCAN": 1.77, "HSE06": 1.86, "DD-PBE0": 1.86, "HISS": 1.97, "HSE06, relaxed": 1.87}, "HSE06's_mean_by_the_metals": {"In4": "0.53 at 16 sites"}}, "log10 of the rate per second of the lowest hop found at charge +2 (the vacancy moves), at 100 °C": {"sites": 19, "mean": {"r²SCAN": 5.2, "HSE06": 5.7, "DD-PBE0": 5.6, "HISS": 5.5, "HSE06, relaxed": 5.6}, "standard_deviation": {"r²SCAN": 5.2, "HSE06": 5.7, "DD-PBE0": 5.7, "HISS": 6.5, "HSE06, relaxed": 5.8}, "note": "At 2 of the 24 sites the hop is too fast for the theory in some method, and the mean takes its formula's rate all the same, up to kT/h."}, "log10 of the rate per second of the lowest hop found at charge +2 (the vacancy moves), at 250 °C": {"sites": 19, "mean": {"r²SCAN": 7.3, "HSE06": 7.6, "DD-PBE0": 7.6, "HISS": 7.5, "HSE06, relaxed": 7.6}, "standard_deviation": {"r²SCAN": 3.8, "HSE06": 4.1, "DD-PBE0": 4.1, "HISS": 4.7, "HSE06, relaxed": 4.1}, "note": "At 2 of the 24 sites the hop is too fast for the theory in some method, and the mean takes its formula's rate all the same, up to kT/h."}, "log10 of the rate per second of the lowest hop found at charge +2 (the vacancy moves), at 400 °C": {"sites": 19, "mean": {"r²SCAN": 8.4, "HSE06": 8.7, "DD-PBE0": 8.7, "HISS": 8.7, "HSE06, relaxed": 8.7}, "standard_deviation": {"r²SCAN": 3.0, "HSE06": 3.2, "DD-PBE0": 3.2, "HISS": 3.6, "HSE06, relaxed": 3.2}, "note": "At 2 of the 24 sites the hop is too fast for the theory in some method, and the mean takes its formula's rate all the same, up to kT/h."}, "the barrier of the lowest hop found at charge 0 (the vacancy moves), in eV": {"sites": 6, "mean": {"DD-PBE0": 1.54}, "standard_deviation": {"DD-PBE0": 0.63}, "least": {"DD-PBE0": 0.59}, "most": {"DD-PBE0": 2.24}, "note": "In r²SCAN the defect would probably ionise first at 6 of them, and the hop is shallow at 6 of them, where a larger cell would probably lower its barrier."}, "log10 of the rate per second of the lowest hop found at charge 0 (the vacancy moves), at 100 °C": {"sites": 6, "mean": {"DD-PBE0": -7.1}, "standard_deviation": {"DD-PBE0": 9.1}}, "log10 of the rate per second of the lowest hop found at charge 0 (the vacancy moves), at 250 °C": {"sites": 6, "mean": {"DD-PBE0": -1.2}, "standard_deviation": {"DD-PBE0": 6.6}}, "log10 of the rate per second of the lowest hop found at charge 0 (the vacancy moves), at 400 °C": {"sites": 6, "mean": {"DD-PBE0": 2.1}, "standard_deviation": {"DD-PBE0": 5.2}}}